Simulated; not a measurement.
{"formula": "YPdGa4", "space_group": "Cmcm", "property": "relaxed structure and formation energy", "method": {"name": "r²SCAN", "program": "dft", "known_error": "On alloys and other crystals with few anions or none in our tests, it missed measured formation enthalpies by 0.05 eV per atom and volumes by 1.5% on average. Its competing phases and elements may have used any of our builds. Put on one zero, their energies agreed within 0.13 meV per atom in nine of ten, but about one magnetic run in fifty ended in another state."}, "notes": ["A learned potential took the relaxation's first steps, and DFT finished it. No distortion of lower symmetry was looked for, except any that an order of spins or orbitals brings, so the crystal may be unstable against one.", "The hull is built from a list of measured and predicted phases of these elements, in the same method. Most of those were relaxed by a learned potential and then loosely by DFT, which in a few left the potential's cell as it was.", "In our tests the cohesive energies of 22 transition metals missed by 0.4 eV per atom on average, and a compound carries its elements' errors in proportion.", "The states at the Fermi level are averaged over about 0.1 eV.", "A label such as Ga1 counts that element's sites, in the structure's order.", "The formation energy is relative to hcp Y (ferromagnetic in r²SCAN, unlike the real metal; the moments lower that metal by about 40 meV per Y atom), fcc Pd (ferromagnetic in r²SCAN, unlike the real metal; the moments lower that metal by about 10 meV per Pd atom) and α-Ga.", "Our list of phases has no other structure of this formula, so none was compared."], "structure": {"cell": {"a": 4.219, "b": 15.387, "c": 6.659}, "sites": [["Y", "4c", 0, 0.3789, 0.25], ["Pd", "4c", 0, 0.7229, 0.25], ["Ga", "4a", 0, 0, 0], ["Ga", "4c", 0, 0.5636, 0.25], ["Ga", "8f", 0, 0.1767, 0.0515]], "relaxed_in": "r²SCAN", "before_relaxation": {"source": "a guess, made by putting other elements into another crystal's structure, and relaxing or resizing it with learned potentials", "space_group": "Cmcm", "cell": {"a": 4.2, "b": 15.544, "c": 6.64}, "sites": [["Y", "4c", 0, 0.38, 0.25], ["Pd", "4c", 0, 0.7223, 0.25], ["Ga", "4a", 0, 0, 0], ["Ga", "4c", 0, 0.5644, 0.25], ["Ga", "8f", 0, 0.1778, 0.0497]]}}, "values": {"formation_energy_eV_per_atom": -0.612, "energy_above_hull_meV_per_atom": 26, "cohesive_energy_eV_per_atom": 3.88, "band_gap_eV": 0.0, "states_at_fermi_level_per_eV_per_atom": 0.26, "unenhanced_sommerfeld_coefficient_mJ_per_K2_per_mol_of_atoms": 0.61, "density_g_per_cm3": 7.29, "volume_Å3_per_atom": 18.01, "magnetic_order": "none", "dimensions_of_bonding": 3, "is_polar": false, "nearest_neighbours_Å": {"Pd–Ga": 2.45, "Ga–Ga": 2.64, "Y–Ga": 2.84}, "neighbours": {"Y": "13 Ga at 2.84 to 3.45 Å and 2 Pd at 3.20 Å", "Pd": "7 Ga (1 at 2.45, 2 at 2.53 and 4 at 2.59 Å) and 2 Y at 3.20 Å", "Ga1": "8 Ga (2 at 2.74, 4 at 2.86 and 2 at 3.33 Å) and 4 Y at 3.27 Å [distorted cuboctahedron]", "Ga2": "1 Pd at 2.45 Å, 3 Y (1 at 2.84 and 2 at 3.45 Å) and 8 Ga (4 at 2.86 and 4 at 3.04 Å)", "Ga3": "3 Pd (1 at 2.53 and 2 at 2.59 Å), 6 Ga at 2.64 to 3.16 Å and 3 Y (2 at 3.04 and 1 at 3.38 Å)"}, "lowest_mixture_of_other_formulas": [{"formula": "Y3Pd2Ga9", "space_group": "Immm", "share_of_atoms": 0.406, "formation_energy_eV_per_atom": -0.712, "structure_is_by_analogy": true}, {"formula": "Y4Pd3Ga16", "space_group": "P4/mmm", "share_of_atoms": 0.333, "formation_energy_eV_per_atom": -0.608, "structure_is_from": "Alexandria"}, {"formula": "YPd3Ga8", "space_group": "R-3m", "share_of_atoms": 0.261, "formation_energy_eV_per_atom": -0.564, "structure_is_by_analogy": true}], "energy_above_that_mixture_meV_per_atom": 26}, "notes_on_the_results": {"notes": ["The relaxed crystal is itself among the listed phases, one built by analogy with a form of YNiGa₄.", "No lower state came from starting with parallel spins."]}, "run_times": {"relaxation_and_ground_state": ["The learned potential PET-MAD, first guess at the structure, which DFT may not use (12 atoms): 16 s on 4 vCPUs (AMD EPYC).", "r²SCAN single point, 4 runs (12 atoms): from 14 s (162 k-points, light settings) to 23 s (162 k-points, spin-polarised, light settings) on 4 vCPUs (AMD EPYC), summing to 77 s.", "r²SCAN single point (12 atoms, 480 k-points): 13 s on 16 vCPUs (AMD EPYC).", "r²SCAN relaxation, 2 runs (12 atoms): 12 s (162 k-points, 6 steps) and 18 s (480 k-points, 4 steps) on 16 vCPUs (AMD EPYC).", "r²SCAN single point with band energies (12 atoms, 240 k-points, bands at 217 k-points): 15 s on 16 vCPUs (AMD EPYC).", "Together these used 22 vCPU-minutes."]}}